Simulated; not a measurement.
{"formula": "Cu4GeP10", "space_group": "R3m", "property": "band gap under pressure", "method": {"name": "r²SCAN, from cells of slightly less and more volume with the shape and atoms relaxed, at 0 K", "program": "dft", "known_error": "In our tests of r²SCAN on nine mostly stiff crystals without moments, the gap's dE/d ln V was on average 1.0 eV from the measured one and its dE/dP 7 meV per GPa, though a soft crystal's error per GPa can be many times that."}, "caution": "Some of these results are doubtful; see the notes after them.", "structure": {"cell": {"a": 7.232, "c": 17.896}, "sites": [["Cu", "3a", 0, 0, 0], ["Cu", "9b", 0.1588, 0.8412, 0.2094], ["Ge", "3a", 0, 0, 0.4124], ["P", "3a", 0, 0, 0.8737], ["P", "9b", 0.1629, 0.8371, 0.8326], ["P", "9b", 0.1657, 0.8343, 0.711], ["P", "9b", 0.1704, 0.8296, 0.3331]], "relaxed_in": "r²SCAN", "starting_structure": "a guess, made by putting other elements into another crystal's structure, and relaxing or resizing it with learned potentials"}, "values": {"gap_slope_with_pressure_meV_per_GPa": null, "gap_slope_with_log_volume_eV": null, "least_direct_gap_slope_with_log_volume_eV": null, "hydrostatic_bulk_modulus_GPa": 57.0}, "ground_state": {"method": "r²SCAN", "program": "dft", "energy_above_hull_meV_per_atom": 24, "band_gap_eV": 0.24, "magnetic_order": "none"}, "notes_on_the_results": {"notes": ["With 1% less and more volume (steps of 0.01 in ln V), and the shape and atoms relaxed, the pressure changes by +0.54 and −0.60 GPa, which is a bulk modulus of 57.0 GPa. Each 1% of volume changes a by 0.33% and c by 0.33%.", "The r²SCAN gap changes by −85 meV when squeezed and by +72 meV when stretched. Those make no single slope. The squeezed side alone gives a dE/d ln V of 8.51 eV and the stretched side 7.20, and neither counts as a result.", "The least direct gap changes by −90 meV when squeezed and by +73 meV when stretched. Those make no single slope. The squeezed side alone gives a dE/d ln V of 8.99 eV and the stretched side 7.26, and neither counts as a result.", "The remaining notes are on the crystal's structure and ground state.", "In r²SCAN, a gap as narrow as this crystal's is often half the real one, or less."]}, "run_times": {"this_property": ["r²SCAN relaxation in a fixed cell, 5 runs (15 atoms, 5×5×5 k-mesh): from 10 s (1 step) to 18 s (5 steps) on 16 vCPUs (AMD EPYC), summing to 70 s.", "r²SCAN single point with band energies, 3 runs (15 atoms, 108 k-points, bands at 61 k-points): 13 to 15 s each on 16 vCPUs (AMD EPYC), summing to 42 s.", "Together these used 30 vCPU-minutes."]}}